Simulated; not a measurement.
{"formula": "MnCo2", "space_group": "P-3m1", "property": "Raman spectrum", "method": {"name": "harmonic modes at Γ, from force constants by displacements in r²SCAN", "program": "The DFT code, with our own scripts for the modes and their symmetries", "known_error": "In our tests on 8 metals, half of 23 measured Raman lines were met within 2.1%, but three were 13 to 15% off."}, "notes": ["The lines' areas aren't calculated.", "Scattering by magnons is left out.", "The k-points can move a metal's low modes far: in our tests a denser mesh raised one by half in one metal, and made a large imaginary one real in another.", "The remaining notes are on the crystal's structure and ground state.", "r²SCAN puts the magnetic metals Cr, Fe and Co too low in energy beside many of their compounds, so one that has been made can seem unstable, most of all where that element is among its competing phases.", "r²SCAN can give a metal moments that are too large, or that the real one lacks, and can choose the wrong order.", "r²SCAN's large moments on Mn made several metals' volumes over 5% too large in our tests."], "caution": "Some of these results are doubtful; see the notes after them.", "structure": {"cell": {"a": 4.022, "c": 2.535}, "sites": [["Mn", "1a", 0, 0, 0], ["Co", "2d", "1/3", "2/3", 0.3563]], "relaxed_in": "r²SCAN", "starting_structure": "a calculated one from the Alexandria database"}, "values": {"lines_allowed_by_symmetry": 2, "strongest_line_cm-1": null, "strongest_line_percent_of_area": null, "strongest_line_efficiency_1e-9_per_cm_per_sr": null, "total_efficiency_1e-9_per_cm_per_sr": null, "lines": [{"frequency_cm-1": 197, "symmetry": "A1g", "kinetic_energy_and_motion": "Co 100%"}, {"frequency_cm-1": 245, "symmetry": "Eg", "kinetic_energy_and_motion": "Co 100%"}], "optical_modes_by_where_symmetry_allows_them": {"Raman": "A1g + Eg", "infrared": "A2u + Eu"}}, "ground_state": {"method": "r²SCAN", "program": "dft", "energy_above_hull_meV_per_atom": 108, "magnetic_order": "ferromagnetic"}, "notes_on_the_results": {"notes": ["In r²SCAN the crystal has no gap, so any laser would be in resonance.", "A separate calculation of its harmonic spectrum, by frozen waves, found no imaginary mode at its own wavevectors.", "The remaining notes are on the crystal's structure and ground state.", "The crystal lies 108 meV per atom above another structure of this formula, one from our own calculations in space group Cmmm."]}, "run_times": {"this_property": ["r²SCAN finite-difference Γ-point phonons with their ground state (3 atoms, 6,561 k-points, spin-polarised): 2.0 min on 16 vCPUs (AMD EPYC)."]}}